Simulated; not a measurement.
{"formula": "FeNiRh4In2", "space_group": "P4/mmm", "property": "band gap", "method": {"name": "HSE06, without phonons or spin–orbit coupling", "program": "dft", "known_error": "In our tests HSE06 closed several narrow gaps, of up to 0.3 eV, and an optical one of 0.75 eV. A zero can also be false where the real crystal has a lower symmetry."}, "notes": ["The remaining notes are on the crystal's structure and ground state.", "r²SCAN puts the magnetic metals Cr, Fe and Co too low in energy beside many of their compounds, so one that has been made can seem unstable, most of all where that element is among its competing phases.", "A non-collinear magnetic order, of which none was calculated, may be lower.", "r²SCAN can give a metal moments that are too large, or that the real one lacks, and can choose the wrong order."], "structure": {"cell": {"a": 4.368, "c": 6.176}, "sites": [["Fe", "1a", 0, 0, 0], ["Ni", "1d", 0.5, 0.5, 0.5], ["Rh", "4i", 0, 0.5, 0.2488], ["In", "1b", 0, 0, 0.5], ["In", "1c", 0.5, 0.5, 0]], "relaxed_in": "r²SCAN", "starting_structure": "a calculated one from the Open Quantum Materials Database"}, "values": {"band_gap_eV": 0.0}, "ground_state": {"method": "r²SCAN", "program": "dft", "energy_above_hull_meV_per_atom": 37, "band_gap_eV": 0.0, "magnetic_order": "ferromagnetic"}, "notes_on_the_results": {"notes": ["Neither spin has a gap at the Fermi level in HSE06."]}, "run_times": {"this_property": ["HSE06 single point with band energies (8 atoms, 108 k-points, bands at 10 k-points, spin-polarised): 4.9 min on 16 vCPUs (AMD EPYC).", "HSE06 single point, with its SCF unconverged (8 atoms, 108 k-points, spin-polarised): 48 s on 16 vCPUs (AMD EPYC).", "HSE06 single point (8 atoms, 108 k-points, spin-polarised): 1.9 min on 16 vCPUs (AMD EPYC).", "Together these used 2.0 vCPU-hours."]}}